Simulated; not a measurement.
{"formula": "CeAl2", "space_group": "Fd-3m", "property": "a calculation that gave no result", "of": {"calculation": "magnetocrystalline anisotropy", "settings": {"functional": "r2SCAN", "self-consistent": false}}, "method": {"name": "magnetocrystalline anisotropy, for the crystal as relaxed in r²SCAN", "program": "dft"}, "notes": ["The remaining notes are on the crystal's structure and ground state.", "r²SCAN leaves the 4f electron of trivalent Ce at the Fermi level, which can make an insulator a metal. A partly filled 4f shell has several states in r²SCAN, and a calculation can end in one that is up to 0.1 eV per atom above the lowest.", "r²SCAN can give a metal moments that are too large, or that the real one lacks, and can choose the wrong order."], "caution": "The crystal's structure or ground state is in some doubt; see the notes after the results.", "structure": {"origin_choice": 2, "cell": {"a": 7.99}, "sites": [["Ce", "8a", 0.125, 0.125, 0.125], ["Al", "16d", 0.5, 0.5, 0.5]], "relaxed_in": "r²SCAN", "starting_structure": "a measured one from the Crystallography Open Database"}, "ground_state": {"method": "r²SCAN", "program": "dft", "energy_above_hull_meV_per_atom": 0, "magnetic_order": "ferromagnetic", "kind_of_order_is_decided_in_this_method": false}, "notes_on_the_results": {"notes": ["No orbital moments are given, since the spins' response to spin–orbit coupling could not be solved. By its cubic symmetry the crystal has no anisotropy of second order.", "The remaining notes are on the crystal's structure and ground state.", "The magnetic order is undecided, since an order that lay near or below parallel spins in rougher runs has no final run on this structure.", "A distortion to a lower symmetry strains the crystal by up to 0.6%, which is averaged out in the structure that is given."]}, "run_times": {"this_calculation": ["r²SCAN single point with force-theorem magnetic anisotropy, stopped by an error (24 atoms, 108 k-points, spin-polarised): 3.0 min on 16 vCPUs (AMD EPYC)."]}}